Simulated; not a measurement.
{"formula": "Ca3ZrPd4", "space_group": "P4/mmm", "property": "plasma frequency and Fermi velocity", "method": {"name": "r²SCAN", "program": "The DFT code and BoltzTraP2 26.3.1", "known_error": "In our tests on 28 metals, its plasma frequencies missed the measured ones by 13% in the median and were mostly too high, most of all in the magnets Fe and FeSn, at 1.7 and 2.6 times the measured."}, "notes": ["BoltzTraP2 interpolated the bands from 795 irreducible k-points. The sums over the Fermi surface are at 300 K, without spin–orbit coupling. The plasma frequency is Drude's, unscreened. All electrons are taken to have one mean free path λ, which isn't calculated. Correlations that make electrons heavier are left out."], "structure": {"cell": {"a": 3.426, "c": 14.313}, "sites": [["Ca", "1a", 0, 0, 0], ["Ca", "2g", 0, 0, 0.2514], ["Zr", "1b", 0, 0, 0.5], ["Pd", "2h", 0.5, 0.5, 0.126], ["Pd", "2h", 0.5, 0.5, 0.3992]], "relaxed_in": "r²SCAN", "starting_structure": "a calculated one from the Alexandria database"}, "values": {"plasma_frequency_eV": 3.92, "rms_fermi_velocity_1e5_m_per_s": 5.3, "resistivity_times_mean_free_path_1e-16_ohm_m2": 18.2, "lowest_plasma_frequency_eV": 2.61, "highest_plasma_frequency_eV": 4.43, "resistivity_times_mean_free_path_along_best_axis_1e-16_ohm_m2": 14.8, "resistivity_times_mean_free_path_along_worst_axis_1e-16_ohm_m2": 34.0}, "ground_state": {"method": "r²SCAN", "program": "dft", "energy_above_hull_meV_per_atom": 12, "magnetic_order": "none"}, "notes_on_the_results": {"notes": ["The plasma frequency is 4.43 eV in the ab plane and 2.61 along c, with a root mean square of 3.92. On their own k-mesh, these sums have 0.44 states per eV and atom at the Fermi level.", "The resistivity times λ is 14.8 × 10⁻¹⁶ Ω m² in the ab plane and 34.0 along c, with a harmonic mean of 18.2."]}, "run_times": {"this_property": ["r²SCAN single point with band energies, 2 runs (8 atoms, 256 k-points): 18 s (bands at 63 k-points) and 18 s (bands at 128 k-points) on 4 vCPUs (AMD EPYC).", "r²SCAN single point with band energies, 5 runs (8 atoms, 256 k-points): from 12 s (bands at 330 k-points) to 17 s (bands at 795 k-points) on 16 vCPUs (AMD EPYC), summing to 72 s.", "BoltzTraP2, band interpolation and Boltzmann transport, 4 runs (8 atoms, 5 bands): from 5 s (63 irreducible k-points) to 10 s (795 irreducible k-points) on 4 vCPUs (AMD EPYC), summing to 27 s.", "Together these used 23 vCPU-minutes."]}}